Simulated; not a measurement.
{"formula": "CaH4C4O6", "space_group": "C222_1", "property": "lattice thermal conductivity", "of": {"temperature_K": 600}, "method": {"name": "the phonons' Boltzmann equation with three-phonon, four-phonon and isotope scattering, and wave-like tunnelling between branches, on forces from r²SCAN", "program": "The DFT code, phono3py 4.13 and FourPhonon 1.3, with our own scripts for the force constants", "known_error": "In our tests near 300 K, some in PBEsol, crystals that were too anharmonic for this method or had imaginary modes came out at 0.3 to 4 times the measured value."}, "notes": ["An element's sites are numbered in the order in which the structure lists them.", "Wavevectors q are in the reciprocal axes of the conventional cell.", "The remaining notes are on the crystal's structure and ground state.", "The gap in r²SCAN is typically 20 to 30% too narrow, by our tests."], "caution": "Some of these results are doubtful; see the notes after them.", "structure": {"cell": {"a": 7.64, "b": 9.894, "c": 7.206}, "sites": [["Ca", "4b", 0, 0.0883, 0.25], ["H", "8c", -0.0043, 0.3828, 0.5421], ["H", "8c", 0.1597, 0.4502, 0.2614], ["C", "8c", 0.0681, 0.3623, 0.6702], ["C", "8c", 0.1571, 0.2253, 0.6462], ["O", "8c", 0.0679, 0.1323, 0.5738], ["O", "8c", 0.1873, 0.2856, 0.2021], ["O", "8c", 0.2002, 0.4588, 0.7019]], "relaxed_in": "r²SCAN", "starting_structure": "a measured one from the Crystallography Open Database"}, "values": {"conductivity_W_per_m_K": null}, "ground_state": {"method": "r²SCAN", "program": "dft", "energy_above_hull_meV_per_atom": 137, "magnetic_order": "none"}, "notes_on_the_results": {"notes": ["The conductivity isn't settled, since the calculation gives its phonons a mean width of 19.6% of their frequencies, counting none as over 100%, which is too wide for the method, whose limit is 8%. That width may be the method's error, since the crystal has stiff bonds, with phonons up to 3330 cm⁻¹, and where such bonds swing, as in a molecular ion, this method can overstate four-phonon scattering. Without four-phonon scattering, whose calculated rates are unsure once they are so high, the mean width would be 3.8%. The fitted force constants give no imaginary phonon.", "The solution itself came to 1.47 W/(m K), as a mean over directions. That and the figures below may be far off, and count as no values. In our tests, crystals that were too anharmonic mostly came out at 0.4 to 0.9 times their measured conductivities, but CuI at 4 times. The force constants were fitted to the forces in 70 randomly displaced supercells, with Born charges found by perturbation theory with r²SCAN.", "By direction, the solution came to 1.52 W/(m K) along a, 1.71 along b and 1.19 along c.", "The heat capacity is 3.17 MJ/(m³ K). In displacements as large as classical thermal motion's, the cubic forces are 19% of the harmonic ones. The strongest bonds set that figure, which says little of a loosely held atom. Over all the modes, most of which carry little heat, the phonons' widths are on average 19.6% of their frequencies, and would be 3.8% without four-phonon scattering. Four-phonon collisions make 45% of the scattering of those that carry the heat.", "Half of the heat is carried by phonons below 63 cm⁻¹, and nine tenths below 292, in a spectrum that reaches 3330 and whose widest gap runs from 1661 to 3021. Half is carried by free paths of over 2.8 nm, in modes that hold 0.53% of the heat capacity. Half is carried by phonons that are faster than 2.6 km/s, and half by those that live longer than 0.96 ps. These medians follow whichever modes still carry the heat, so more scattering can raise them.", "By frequency, in steps of 50 cm⁻¹ from zero, the shares of the heat are 45, 27, 5, 5, 4, 5, 2, 0, 2 and 1%, with 4% above 500. By branch, counted from the lowest at each wavevector, the first 6 carry 20, 30, 13, 9, 2 and 1%, and the other 84 together 26%.", "These are the 8 modes with the largest shares of the heat on this mesh of 150 wavevectors, each with its number of equivalent wavevectors, its frequency, speed and lifetime, and their joint share: branch 2 at q = (0, 0, 1/5), ×2, 33 cm⁻¹, 3.5 km/s, 10.0 ps, 10.3%; branch 3 at q = (0, 0, 1/5), ×2, 46 cm⁻¹, 4.5 km/s, 2.5 ps, 4.2%; branch 4 at q = (1/5, 0, 1/5), ×4, 73 cm⁻¹, 5.3 km/s, 0.98 ps, 4.2%; branch 2 at q = (0, 1/3, 1/5), ×4, 49 cm⁻¹, 3.0 km/s, 2.6 ps, 4.0%; branch 2 at q = (1/5, 0, 1/5), ×4, 42 cm⁻¹, 3.4 km/s, 1.9 ps, 3.3%; branch 1 at q = (0, 0, 1/5), ×2, 19 cm⁻¹, 2.0 km/s, 9.2 ps, 3.2%; branch 2 at q = (1/5, 0, 0), ×2, 24 cm⁻¹, 3.0 km/s, 4.6 ps, 3.2%; branch 2 at q = (1/5, 1/3, 0), ×4, 64 cm⁻¹, 4.5 km/s, 0.88 ps, 3.0%. The modes nearest Γ also stand for the longer waves that the mesh misses, so their shares, and those of the lowest frequencies, depend on the mesh. The four-phonon rates are sampled at random, so the lifetime and share of a mode that is scattered mostly that way can be far off.", "It would be 41% higher without four-phonon scattering, the same with one isotope of each element, and the same by relaxation times, which treat every collision as resisting the flow. Tunnelling between modes gives 73% of it, or 1.1 W/(m K), which is left out of the shares of the heat above. Our own correction for the longest sound waves, which phono3py's mesh samples poorly, gives 5% of the conductivity. In grains of 100 nm, whose walls scatter every phonon, it is 1.44 W/(m K), or 98% as much. That includes 1.1 W/(m K) of tunnelling, which was calculated again with the walls' scattering added to the modes' widths. Of the heat in those grains, tunnelling aside, half is carried below 64 cm⁻¹ and nine tenths below 299, and the lowest three branches carry 60%. With tunnelling, the conductivity within such a grain is 1.50 W/(m K) along a, 1.69 along b and 1.13 along c. Tunnelling isn't calculated again for the mean values without four-phonon scattering and with one isotope of each element, but is held at 1.1 W/(m K).", "By the fitted force constants, the lowest optical mode at Γ is 57 cm⁻¹, moving the atoms mostly along a, with 55% of its kinetic energy on O (21% on O3 and 19% on O1), 26% on C (13% on C1 and 12% on C2) and 17% on Ca; and the lowest mode of the waves that double the cell, at q = (0, 0, 1/2), is 43 cm⁻¹, moving the atoms mostly along a, with 53% of its kinetic energy on O (18% on O3 and 18% on O1), 26% on C (13% on C1 and 13% on C2) and 19% on Ca. A mode can be low because its atoms are heavy, so these shares needn't show which atom is held most loosely.", "At 600 K its phonons are strongly damped. Heat then also shifts their frequencies, which is left out, and can change the value by a third or more. The widths and the four-phonon share may be too high, and the conductivity too low, since the crystal has stiff bonds, with phonons up to 3330 cm⁻¹, and where such bonds swing, as in a molecular ion, this method can overstate four-phonon scattering. Hydrogen's zero-point motion is large, and its effect on the force constants is left out. In our test, r²SCAN gave LiH 1.5 times its measured conductivity, and NaH 3 times a pressed pellet's.", "A separate calculation of its harmonic spectrum, by frozen waves, found no imaginary mode at its own wavevectors."]}, "run_times": {"this_property": ["Drawing of randomly displaced supercells: 4 s on 4 vCPUs (AMD EPYC).", "r²SCAN single point, 74 runs: from 5 s (120 atoms, 4 k-points) to 33 s (150 atoms, 2×2×2 k-mesh) on 16 vCPUs (AMD EPYC), summing to 13 min.", "r²SCAN DFPT permittivity and Born charges with their ground state (30 atoms, 36 k-points, further k-points of its own for the field's response): 11 s on 16 vCPUs (AMD EPYC).", "phono3py and FourPhonon, phonon Boltzmann transport with three-phonon scattering and randomly sampled four-phonon processes, after a fit of force constants to given forces (30 atoms, 150 three-phonon q-points): 8.9 min on 16 vCPUs (AMD EPYC).", "Together these used 5.8 vCPU-hours."]}}